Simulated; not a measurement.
{"formula": "Cs2OsBr2F4", "space_group": "Fmmm", "property": "electric field gradients and quadrupole couplings", "method": {"name": "r²SCAN+rVV10", "program": "dft", "known_error": "These runs use the DFT code's usual PAW data, as the ground state did."}, "notes": ["The gradients are for atoms at rest. Vzz is the tensor's principal value of largest size. A coupling is the size of eQVzz/h, for the isotope's tabulated quadrupole moment Q (Stone, IAEA, INDC(NDS)-0833, 2021). A site's number counts its element's sites in the structure's order.", "Spin–orbit coupling is left out, which can move the gradients at and beside Os. In our tests it moved some heavy elements' by next to nothing, and Bi's in Bi₂Se₃ by over half.", "We haven't compared a gradient at Os with measurement, so the known error doesn't cover it.", "The gradients are those of the magnetic state, whose order, uneven filling of the orbitals or slight distortion can give a site a gradient or an asymmetry that the structure's symmetry forbids. Where it makes a site's atoms differ, the largest is given. An NQR line leaves out the hyperfine field of that order, which would split it.", "The gradient at Os depends on how its open d shell is filled, which spin–orbit coupling, left out here, can change. In our tests on four salts of Fe with nearly degenerate d orbitals, the splittings were mostly 1.6 to 3 times too large.", "The remaining notes are on the crystal's structure and ground state.", "Without a U, the gap in r²SCAN+rVV10 of a compound with moments on an open d shell can be several times too narrow.", "The magnetic orders were compared without spin–orbit coupling, which is strong on Os, and can change which is lowest.", "r²SCAN+rVV10 can choose the wrong magnetic order, or give one to a crystal that really has none."], "caution": "The crystal's structure or ground state is in some doubt; see the notes after the results.", "structure": {"cell": {"a": 8.435, "b": 9.692, "c": 10.442}, "sites": [["Cs", "8f", 0.25, 0.25, 0.25], ["Os", "4a", 0, 0, 0], ["Br", "8g", 0.2949, 0, 0], ["F", "8h", 0, 0.1974, 0], ["F", "8i", 0, 0, 0.1901]], "relaxed_in": "r²SCAN+rVV10", "starting_structure": "a calculated one from the Alexandria database"}, "values": {"sites": {"Cs": {"Vzz_1e21_V_per_m2": 8.1, "asymmetry": 0.3, "isotope": "133Cs", "quadrupole_coupling_size_MHz": 0.672, "highest_NQR_line_MHz": 0.143}, "Os": {"Vzz_1e21_V_per_m2": 28.4, "asymmetry": 0.29, "Vzz_axis": "along b (towards a neighbouring F)", "isotope": "189Os", "quadrupole_coupling_size_MHz": 591, "highest_NQR_line_MHz": 300}, "Br": {"Vzz_1e21_V_per_m2": 36.1, "asymmetry": 0.21, "isotope": "79Br", "quadrupole_coupling_size_MHz": 270, "highest_NQR_line_MHz": 136}, "F1": {"Vzz_1e21_V_per_m2": 11.5, "asymmetry": 0.1}, "F2": {"Vzz_1e21_V_per_m2": 13.8, "asymmetry": 0.49}}}, "ground_state": {"method": "r²SCAN+rVV10", "program": "dft", "energy_above_hull_meV_per_atom": 27, "magnetic_order": "antiferromagnetic"}, "notes_on_the_results": {"notes": ["By Löwdin's projections in the DFT code, Os's d orbitals hold 5.97 electrons, and dxy + dx²−y² − (dxz + dyz)/2 − dz² is +0.83, with z along the axis of Vzz. These counts move charge from anions to cations, so they compare only between sites with like neighbours, and to about 0.03 electron. A positive imbalance makes Vzz more positive, but uneven p orbitals, which aren't counted, often outweigh it.", "The remaining notes are on the crystal's structure and ground state.", "The crystal's relaxation began in space group I4/mmm with 9 atoms in the primitive cell, and didn't keep that symmetry.", "By the formula's charges, its Os has four 5d electrons, and in an octahedron spin–orbit coupling usually leaves such an ion with no moment (J = 0). So the real crystal may well have no moments on Os, and no order of them. In our tests K₂OsBr₆ and Ba₂YIrO₆ kept their moments even with the coupling, though both are really non-magnetic (Warzanowski et al., doi:10.1103/PhysRevB.108.125120, 2023; and Hammerath et al., arXiv:1707.06027, 2017)."]}, "run_times": {"this_property": ["r²SCAN+rVV10 single point with electric field gradients (18 atoms, 108 k-points, spin-polarised): 47 s on 4 vCPUs (Intel Xeon).", "r²SCAN+rVV10 single point (18 atoms, 108 k-points, spin-polarised): 34 s on 16 vCPUs (Intel Xeon).", "Together these used 12 vCPU-minutes."]}}